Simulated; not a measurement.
{"formula": "BiU2N2", "space_group": "I4/mmm", "property": "electric field gradients and quadrupole couplings", "method": {"name": "r²SCAN", "program": "dft", "known_error": "In our tests on 74 crystals, none a known magnet or with a U, 83 quadrupole couplings lay typically 10% from the measured ones, but small ones can be far off, and in four salts with nearly degenerate d orbitals Fe's Mössbauer splittings were mostly 1.6 to 3 times too large."}, "notes": ["The gradients are for atoms at rest. Vzz is the tensor's principal value of largest size. A coupling is the size of eQVzz/h, for the isotope's tabulated quadrupole moment Q (Stone, IAEA, INDC(NDS)-0833, 2021, and for Bi arXiv:2503.19488). The gradients are calculated with harder PAW data than usual, which can change the gradients at elements other than Bi by about a tenth.", "Spin–orbit coupling is left out, which can move the gradients at and beside Bi and U. In our tests it moved some heavy elements' by next to nothing, and Bi's in Bi₂Se₃ by over half.", "The gradients are those of the magnetic state, whose order, uneven filling of the orbitals or slight distortion can give a site a gradient or an asymmetry that the structure's symmetry forbids. Where it makes a site's atoms differ, the largest is given. An NQR line leaves out the hyperfine field of that order, which would split it.", "The remaining notes are on the crystal's structure and ground state.", "A partly filled 5f shell has several states in r²SCAN, and a calculation can end in one that is up to 0.1 eV per atom above the lowest, with another gap and another ranking of the magnetic orders. In our tests, r²SCAN's volumes for metals with moments on uranium ran from 4% too small to 7% too large. In our tests against measurement, r²SCAN bound U₂N₃ too strongly, by 0.12 to 0.15 eV per atom, though it had UN's formation energy right.", "DFT can miss strong correlation in the 5f bands of uranium, so the real states at the Fermi level may be quite different.", "r²SCAN can give a metal moments that are too large, or that the real one lacks, and can choose the wrong order."], "caution": "Some of these results are doubtful; see the notes after them.", "structure": {"cell": {"a": 3.933, "c": 12.626}, "sites": [["Bi", "2a", 0, 0, 0], ["U", "4e", 0, 0, 0.3386], ["N", "4d", 0, 0.5, 0.25]], "relaxed_in": "r²SCAN", "starting_structure": "a measured one from the Crystallography Open Database"}, "values": {"sites": {"Bi": {"Vzz_1e21_V_per_m2": -7.28, "asymmetry": 0.9, "Vzz_axis": "along c", "isotope": "209Bi", "quadrupole_coupling_size_MHz": 74.3, "highest_NQR_line_MHz": 11.5}, "U": {"Vzz_1e21_V_per_m2": null}, "N": {"Vzz_1e21_V_per_m2": 0.34, "asymmetry": 0.93, "isotope": "14N", "quadrupole_coupling_size_MHz": 0.169, "highest_NQR_line_MHz": 0.166}}}, "ground_state": {"method": "r²SCAN", "program": "dft", "energy_above_hull_meV_per_atom": 0, "magnetic_order": "ferromagnetic"}, "notes_on_the_results": {"notes": ["In 10²¹ V/m², Vzz comes out as +23.3 (asymmetry 0.28) at U. That isn't given as a value, since the f shell may be partly filled, and this calculation can't be relied on for which of its orbitals are filled.", "By Löwdin's projections, Bi's p orbital along the axis of Vzz holds 1.15 electrons, and the two across it 1.16 each on average. These counts move charge from anions to cations, so they compare only between sites with like neighbours, and to about 0.03 electron. In our tests an imbalance of under 0.2 electron followed the gradient poorly.", "At N, a coarser mesh of k-points may change the gradient by up to a quarter, or by 0.04 × 10²¹ V/m² where it is small.", "Where the asymmetry is near 1, Vzz's sign and axis say little.", "The remaining notes are on the crystal's structure and ground state.", "Learned potentials relaxed some other structures of this formula and put them higher, and DFT didn't calculate them, so one may still be lower.", "The ground state's moments on uranium are the spins alone, without the orbital moments that spin–orbit coupling brings. The real moments on uranium, and their order, may be quite different, and in many such metals they vanish.", "A distortion to a lower symmetry strains the crystal by up to 0.8%, which is averaged out in the structure that is given."]}, "run_times": {"this_property": ["r²SCAN single point with electric field gradients, 2 runs (5 atoms, spin-polarised, 800 eV cutoff): 91 s (1,944 k-points) and 2.6 min (3,969 k-points) on 16 vCPUs (AMD EPYC).", "r²SCAN single point (5 atoms, 972 k-points, spin-polarised): 87 s on 4 vCPUs (AMD EPYC).", "Together these used 72 vCPU-minutes."]}}